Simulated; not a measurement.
{"formula": "Ca3PdGa3Sn2", "space_group": "P-62m", "property": "electric field gradients and quadrupole couplings", "method": {"name": "r²SCAN", "program": "our DFT code", "known_error": "In our tests on 74 crystals, 83 quadrupole couplings of various elements lay typically 10% from the measured ones, and within 25% four times in five, though small ones can be far off."}, "notes": ["The gradients are for atoms at rest. Vzz is the tensor's principal value of largest size. A coupling is the size of eQVzz/h, for the isotope's tabulated quadrupole moment Q (Stone, IAEA, INDC(NDS)-0833, 2021).", "Spin–orbit coupling is left out, which can move the gradients at and beside Sn. In our tests it moved some heavy elements' by next to nothing, and Bi's in Bi₂Se₃ by over half.", "The gradient at Pd is what is left of large parts that cancel. In our repeats of gradients over 0.3 × 10²¹ V/m² that passed our other checks, our DFT code's and VASP's sizes differed by over a quarter at 3 of 36 sites of Pd and 12 of 55 of Pt."], "caution": "Some of these results are doubtful; see the notes after them.", "structure": {"cell": {"a": 7.212, "c": 4.529}, "sites": [["Ca", "3f", 0.4054, 0, 0], ["Pd", "1a", 0, 0, 0], ["Ga", "3g", 0.778, 0, 0.5], ["Sn", "2d", "1/3", "2/3", 0.5]], "relaxed_in": "r²SCAN", "starting_structure": "a calculated one from the Alexandria database"}, "values": {"sites": {"Ca": {"Vzz_1e21_V_per_m2": -0.89, "asymmetry": 0.01, "isotope": "43Ca", "quadrupole_coupling_size_MHz": 0.881, "highest_NQR_line_MHz": 0.189}, "Pd": {"Vzz_1e21_V_per_m2": -2.16, "asymmetry": 0.0, "isotope": "105Pd", "quadrupole_coupling_size_MHz": 34.5, "highest_NQR_line_MHz": 10.4}, "Ga": {"Vzz_1e21_V_per_m2": -5.45, "asymmetry": 0.04, "Vzz_axis": "along c", "isotope": "69Ga", "quadrupole_coupling_size_MHz": 22.5, "highest_NQR_line_MHz": 11.3}, "Sn": {"Vzz_1e21_V_per_m2": -25.5, "asymmetry": 0.0}}}, "ground_state": {"method": "r²SCAN", "program": "our DFT code", "energy_above_hull_meV_per_atom": 70, "magnetic_order": "none"}, "notes_on_the_results": {"notes": ["By Löwdin's projections, Ga's p orbital along the axis of Vzz holds 0.91 electrons, and the two across it 0.68 each on average. These counts move charge from anions to cations, so they compare only between sites with like neighbours, and to about 0.03 electron. In our tests such counts followed large changes of a gradient, but not always those of about 10%.", "At Ca, Pd and Sn, a coarser mesh of k-points may change the gradient by up to a quarter, or by 0.04 × 10²¹ V/m² where it is small."]}, "run_times": {"this_property": ["Our DFT code, r²SCAN single point with electric field gradients (9 atoms, 2,592 k-points): 19 s on 16 vCPUs (AMD EPYC).", "Our DFT code, r²SCAN single point with electric field gradients (9 atoms, 1,134 k-points): 38 s on 4 vCPUs (AMD EPYC).", "Our DFT code, r²SCAN single point (9 atoms, 539 k-points): 32 s on 4 vCPUs (AMD EPYC).", "Together these used 9.7 vCPU-minutes."]}}